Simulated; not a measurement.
{"material": "amorphous Si₇₉Li₂₁ oxide", "nominal_atomic_percent": {"Li": 7.82, "O": 62.76, "Si": 29.42}, "how_its_cells_were_made": "The learned potential PET-MAD-S 1.6 cooled 6 melts of about 102 atoms (starting temperature 4300 to 4400 K) at 120 K/ps, with its pressure corrected to DFT's, to 45% of their starting temperature, and then to 300 K in a few ps. VASP, in r²SCAN+rVV10 without spin, then relaxed each glass's atoms and volume at 0 K. Springs kept the hot anions from pairing. So fast a quench leaves more disorder than a real glass has, and the composition may really crystallise or unmix.", "cell": "Number 5 of 6. One cell's values scatter about the glass's.", "atoms_in_the_cell": {"Li": 8, "O": 64, "Si": 30}, "structure": {"method": "A learned potential's quench, last relaxed in r²SCAN+rVV10 by our DFT code.", "cubic_cell_side_angstrom": 11.324, "positions_angstrom": {"Li": [[7.58, 6.97, 6.8], [5.76, 8.55, 2.2], [6.88, 4.77, 4.64], [5.59, 5.81, 7.49], [2.51, 3.5, 10.18], [10.0, 9.0, 5.59], [8.29, 2.84, 3.74], [1.45, 3.38, 3.76]], "O": [[9.5, 10.74, 1.57], [0.6, 7.19, 8.9], [6.6, 3.57, 3.2], [2.73, 10.31, 2.55], [5.6, 2.11, 7.47], [7.92, 7.86, 2.53], [2.33, 4.63, 0.49], [3.97, 7.33, 1.66], [10.11, 3.75, 0.56], [0.46, 4.67, 2.19], [10.89, 9.48, 8.12], [8.57, 5.93, 0.9], [3.84, 2.59, 9.5], [9.62, 1.03, 3.68], [5.67, 1.82, 1.34], [10.22, 0.64, 8.59], [6.22, 8.59, 4.16], [10.35, 6.93, 2.59], [2.18, 7.21, 10.92], [8.66, 10.08, 9.47], [0.22, 5.4, 10.8], [1.63, 5.4, 6.57], [5.98, 6.39, 5.67], [6.5, 7.2, 8.4], [0.21, 5.65, 4.52], [3.9, 7.29, 4.21], [0.44, 9.49, 1.67], [10.41, 0.34, 6.03], [3.63, 6.73, 7.59], [9.89, 2.77, 7.06], [8.03, 0.89, 7.0], [7.31, 0.32, 2.66], [6.47, 9.09, 10.38], [4.83, 7.16, 10.58], [10.3, 5.31, 6.81], [4.45, 8.91, 8.77], [2.21, 5.15, 9.13], [9.64, 8.34, 0.53], [0.88, 0.76, 1.95], [7.94, 4.55, 7.43], [7.47, 3.55, 0.73], [0.4, 10.73, 4.06], [7.64, 2.4, 9.05], [0.14, 7.63, 6.37], [2.76, 2.68, 2.14], [4.89, 4.2, 1.18], [0.59, 2.11, 4.6], [5.87, 4.3, 8.91], [2.13, 8.91, 7.51], [3.24, 5.06, 2.99], [7.21, 0.02, 0.06], [8.68, 9.89, 3.99], [2.99, 0.62, 0.49], [8.43, 4.72, 9.97], [6.43, 0.01, 8.89], [8.67, 4.08, 4.99], [10.93, 10.34, 10.65], [3.45, 9.35, 0.14], [8.56, 7.76, 5.33], [1.02, 2.63, 0.17], [3.89, 4.16, 7.31], [1.61, 7.05, 2.82], [4.53, 8.71, 6.17], [5.16, 10.59, 1.58]], "Si": [[5.2, 7.66, 5.12], [6.88, 1.33, 8.07], [10.19, 10.48, 9.21], [10.45, 9.73, 0.75], [2.83, 5.32, 7.62], [4.73, 3.19, 8.39], [7.19, 10.47, 10.02], [1.12, 10.62, 2.62], [3.6, 7.74, 0.11], [5.67, 8.02, 9.45], [0.42, 4.18, 0.58], [3.57, 10.58, 1.17], [1.32, 6.23, 9.99], [6.34, 0.39, 1.37], [0.64, 8.33, 7.77], [11.02, 0.85, 4.59], [1.92, 1.67, 1.13], [8.81, 11.15, 2.97], [3.35, 4.14, 1.63], [3.18, 6.68, 2.94], [9.12, 7.24, 1.6], [0.21, 6.0, 6.08], [3.67, 8.37, 7.49], [7.48, 4.02, 8.9], [0.31, 6.08, 2.98], [8.7, 4.46, 0.23], [6.19, 3.34, 1.71], [9.63, 1.19, 7.17], [7.87, 8.45, 4.09], [9.21, 4.14, 6.46]]}}, "density": {"method": "The volume that VASP's r²SCAN+rVV10 gave after the learned potential's quench.", "known_error": "It was 4% from the measured density (root mean square) in 45 oxide glasses and dense films.", "g_per_cm3": 2.2}, "thermal_conductivity": {"method": "Calculated by the harmonic theory of Allen and Feldman, in r²SCAN+rVV10 without spin, by our plane-wave PAW DFT code. That relaxed the cell's atoms again at its volume, to 0.003 eV/Å, and found its force constants by perturbation theory, at 500 eV and Γ. They were interpolated to 4×4×4 wavevectors, with the long-ranged forces of the Born charges. A mode's diffusivity sums its couplings to the others by the heat flux, and we gave that sum's delta function a Gaussian's standard deviation of 1.4 meV, which is four spacings of the lower half of the modes. The modes have Bose–Einstein statistics, and the structure is frozen at every temperature. Anharmonicity, the long free paths of sound waves, any electrons' heat and a film's interfaces are left out.", "known_error": "It usually reads low, and it failed its check on films. For about 55 bulk oxide glasses at room temperature, it gave a median 0.8 of the measured value, and 0.65 to 1.1 for eight in ten. About a quarter of those were measured as diffusivities, which we multiplied by our own heat capacities. For 19 oxide and nitride films the median was 0.8 too, but that range was 0.5 to 1.6, and it predicted the changes between one laboratory's films no better than assuming none. In–Zn and In–Ga–Zn oxides read 0.45 to 0.75, and no oxide of Hf or Zr could be checked. Other temperatures are nearly unchecked, and the cold values can be much lower still, as Si₃N₄'s was at 100 K.", "at_300_k_w_per_m_k": 0.888, "along_x_y_and_z_at_300_k_w_per_m_k": [1.0, 0.782, 0.881], "by_temperature_w_per_m_k": {"100 K": 0.43, "150 K": 0.606, "200 K": 0.73, "250 K": 0.821, "300 K": 0.888, "400 K": 0.982, "500 K": 1.04, "600 K": 1.08}}, "dielectric_response": {"method": "Perturbation theory in r²SCAN+rVV10 by our DFT code, on a shifted 2×2×2 mesh, with the ions' part from the harmonic modes at Γ. One soft mode can dominate that part in a cell.", "known_error": "These weren't themselves checked against measurements. In 356 oxide cells both constants were a median 2% above those of a method in VASP, whose static constant erred by about 25% against measured oxides. That one was 1.6 to 1.8 times too high for five of nine films with much La or Zr, and only 0.4 to 0.6 of the four highest measured constants, those of Nb₂O₅, SrTa₂O₆, LaLuO₃ and a bismuth borate.", "electronic_dielectric_constant": 2.18, "static_dielectric_constant": 4.72, "mean_born_charges_e": {"Li": 1.05, "O": -1.6, "Si": 3.13}}, "run_times": ["r²SCAN+rVV10 relaxation, perturbation theory with a field and Allen–Feldman sums in our DFT code (102 atoms): 390 s on 16 vCPUs (AMD EPYC)."]}